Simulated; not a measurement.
{"series": "Core levels of the products of the adsorption of AlCl3 on bare oxides", "what_changes": "the oxide", "about": "These values are gathered from the members' own records, and the series may have further members that aren't given here. A pair of members is compared in the methods that have both. The methods disagree on it if two put it in opposite orders, each by more than any stated margin, and it's otherwise too close to tell if one is within that margin. Signs are counted likewise. A percentage is null where the mean size is within the margin. Agreement between methods doesn't show that they're right.", "quantities": [{"quantity": "Al 2p3/2 binding energy from the clean face's vacuum level, in eV", "methods_and_checks": ["Plane-wave PAW DFT in VASP 6.6.1, as the difference of total energies with and without a core hole, corrected on a surface for the hole's periodic images. Each functional takes the same structure, which r²SCAN+rVV10 in our DFT code relaxed, mostly from a learned potential's proposal. Each element's binding energies are tied to one measured line, so the functionals' agreement on their size shows little, and it's their changes between members that test them. The runs have a frozen core, and on our test molecules r²SCAN's 2p shifts of Al, Si, P and S were on average 6 to 7% larger than all-electron PySCF's, by up to 0.6 eV, and some metals' were off by as large a share or more. A small shift whose initial- and final-state parts nearly cancel can be off by a larger one. A member with unlike atoms of an element gives the sort that its note names. Unless the quantity names an element, that atom can be of another element from one member to the next, as the one that binds comes first. Outside metals each face has its own zero, its vacuum level, so a change of binding energy between faces includes that of their potentials, and spectra wouldn't show it as it stands. Members can differ in their site and coverage, and their own records have the known errors."], "members": [{"member": "bare β-Ga₂O₃(010)", "note": "2p3/2 of Al in AlCl2, bonded to 2 Cl, and to 2 O of the surface; its sort is unchecked against measurements", "r²SCAN": 80.84, "HSE06": 80.81, "PBEsol": 80.58}, {"member": "bare monoclinic ZrO₂(-111)", "note": "2p3/2 of Al in AlCl2, bonded to 2 Cl, and to 2 O of the surface; its sort is unchecked against measurements", "r²SCAN": 79.43, "HSE06": 79.42, "PBEsol": 79.24}], "agreement": {"margin": 0.1, "all methods": {"on_each_member's_sign": {"agree": 2, "disagree": 0}, "on_each_pair's_order": {"agree": 1, "disagree": 0}}, "HSE06 against r²SCAN": {"on_each_member's_sign": {"agree": 2, "disagree": 0}, "on_each_pair's_order": {"agree": 1, "disagree": 0}, "mean_difference": -0.02, "mean_absolute_difference_as_percent_of_the_mean_size": 0.0, "mean_absolute_difference_in_changes_between_members_as_percent_of_their_mean_size": 1.4}, "PBEsol against r²SCAN": {"on_each_member's_sign": {"agree": 2, "disagree": 0}, "on_each_pair's_order": {"agree": 1, "disagree": 0}, "mean_difference": -0.225, "mean_absolute_difference_as_percent_of_the_mean_size": 0.3, "mean_absolute_difference_in_changes_between_members_as_percent_of_their_mean_size": 5.0}}}, {"quantity": "shift from free AlCl3's Al bonded to 3 Cl, in eV", "methods_and_checks": ["Plane-wave PAW DFT in VASP 6.6.1, as the difference of total energies with and without a core hole, corrected on a surface for the hole's periodic images. Each functional takes the same structure, which r²SCAN+rVV10 in our DFT code relaxed, mostly from a learned potential's proposal. Each element's binding energies are tied to one measured line, so the functionals' agreement on their size shows little, and it's their changes between members that test them. The runs have a frozen core, and on our test molecules r²SCAN's 2p shifts of Al, Si, P and S were on average 6 to 7% larger than all-electron PySCF's, by up to 0.6 eV, and some metals' were off by as large a share or more. A small shift whose initial- and final-state parts nearly cancel can be off by a larger one. A member with unlike atoms of an element gives the sort that its note names. Unless the quantity names an element, that atom can be of another element from one member to the next, as the one that binds comes first. Outside metals each face has its own zero, its vacuum level, so a change of binding energy between faces includes that of their potentials, and spectra wouldn't show it as it stands. Members can differ in their site and coverage, and their own records have the known errors."], "members": [{"member": "bare β-Ga₂O₃(010)", "note": "2p3/2 of Al in AlCl2, bonded to 2 Cl, and to 2 O of the surface; counted from free AlCl3's Al bonded to 3 Cl; its sort is unchecked against measurements", "r²SCAN": -1.8, "HSE06": -1.82, "PBEsol": -1.82}, {"member": "bare monoclinic ZrO₂(-111)", "note": "2p3/2 of Al in AlCl2, bonded to 2 Cl, and to 2 O of the surface; counted from free AlCl3's Al bonded to 3 Cl; its sort is unchecked against measurements", "r²SCAN": -3.21, "HSE06": -3.22, "PBEsol": -3.17}], "agreement": {"margin": 0.1, "all methods": {"on_each_member's_sign": {"agree": 2, "disagree": 0}, "on_each_pair's_order": {"agree": 1, "disagree": 0}}, "HSE06 against r²SCAN": {"on_each_member's_sign": {"agree": 2, "disagree": 0}, "on_each_pair's_order": {"agree": 1, "disagree": 0}, "mean_difference": -0.015, "mean_absolute_difference_as_percent_of_the_mean_size": 0.6, "mean_absolute_difference_in_changes_between_members_as_percent_of_their_mean_size": 0.7}, "PBEsol against r²SCAN": {"on_each_member's_sign": {"agree": 2, "disagree": 0}, "on_each_pair's_order": {"agree": 1, "disagree": 0}, "mean_difference": 0.01, "mean_absolute_difference_as_percent_of_the_mean_size": 1.2, "mean_absolute_difference_in_changes_between_members_as_percent_of_their_mean_size": 4.3}}}, {"quantity": "Cl 2p3/2 binding energy from the clean face's vacuum level, in eV", "methods_and_checks": ["Plane-wave PAW DFT in VASP 6.6.1, as the difference of total energies with and without a core hole, corrected on a surface for the hole's periodic images. Each functional takes the same structure, which r²SCAN+rVV10 in our DFT code relaxed, mostly from a learned potential's proposal. Each element's binding energies are tied to one measured line, so the functionals' agreement on their size shows little, and it's their changes between members that test them. The runs have a frozen core, and on our test molecules r²SCAN's 2p shifts of Al, Si, P and S were on average 6 to 7% larger than all-electron PySCF's, by up to 0.6 eV, and some metals' were off by as large a share or more. A small shift whose initial- and final-state parts nearly cancel can be off by a larger one. A member with unlike atoms of an element gives the sort that its note names. Unless the quantity names an element, that atom can be of another element from one member to the next, as the one that binds comes first. Outside metals each face has its own zero, its vacuum level, so a change of binding energy between faces includes that of their potentials, and spectra wouldn't show it as it stands. Members can differ in their site and coverage, and their own records have the known errors."], "members": [{"member": "bare β-Ga₂O₃(010)", "note": "2p3/2 of Cl in AlCl2, bonded to Al, and to Ga of the surface; its sort is unchecked against measurements", "r²SCAN": 205.97, "HSE06": 205.98, "PBEsol": 205.91}, {"member": "bare monoclinic ZrO₂(-111)", "note": "2p3/2 of Cl, bonded to 2 Zr of the surface; its sort is unchecked against measurements", "r²SCAN": 203.26, "HSE06": 203.29, "PBEsol": 203.33}], "agreement": {"margin": 0.1, "all methods": {"on_each_member's_sign": {"agree": 2, "disagree": 0}, "on_each_pair's_order": {"agree": 1, "disagree": 0}}, "HSE06 against r²SCAN": {"on_each_member's_sign": {"agree": 2, "disagree": 0}, "on_each_pair's_order": {"agree": 1, "disagree": 0}, "mean_difference": 0.02, "mean_absolute_difference_as_percent_of_the_mean_size": 0.0, "mean_absolute_difference_in_changes_between_members_as_percent_of_their_mean_size": 0.7}, "PBEsol against r²SCAN": {"on_each_member's_sign": {"agree": 2, "disagree": 0}, "on_each_pair's_order": {"agree": 1, "disagree": 0}, "mean_difference": 0.005, "mean_absolute_difference_as_percent_of_the_mean_size": 0.0, "mean_absolute_difference_in_changes_between_members_as_percent_of_their_mean_size": 4.8}}}, {"quantity": "shift from free AlCl3's Cl bonded to Al, in eV", "methods_and_checks": ["Plane-wave PAW DFT in VASP 6.6.1, as the difference of total energies with and without a core hole, corrected on a surface for the hole's periodic images. Each functional takes the same structure, which r²SCAN+rVV10 in our DFT code relaxed, mostly from a learned potential's proposal. Each element's binding energies are tied to one measured line, so the functionals' agreement on their size shows little, and it's their changes between members that test them. The runs have a frozen core, and on our test molecules r²SCAN's 2p shifts of Al, Si, P and S were on average 6 to 7% larger than all-electron PySCF's, by up to 0.6 eV, and some metals' were off by as large a share or more. A small shift whose initial- and final-state parts nearly cancel can be off by a larger one. A member with unlike atoms of an element gives the sort that its note names. Unless the quantity names an element, that atom can be of another element from one member to the next, as the one that binds comes first. Outside metals each face has its own zero, its vacuum level, so a change of binding energy between faces includes that of their potentials, and spectra wouldn't show it as it stands. Members can differ in their site and coverage, and their own records have the known errors."], "members": [{"member": "bare β-Ga₂O₃(010)", "note": "2p3/2 of Cl in AlCl2, bonded to Al, and to Ga of the surface; counted from free AlCl3's Cl bonded to Al; its sort is unchecked against measurements", "r²SCAN": -0.46, "HSE06": -0.44, "PBEsol": -0.53}, {"member": "bare monoclinic ZrO₂(-111)", "note": "2p3/2 of Cl, bonded to 2 Zr of the surface; counted from free AlCl3's Cl bonded to Al; its sort is unchecked against measurements", "r²SCAN": -3.17, "HSE06": -3.14, "PBEsol": -3.11}], "agreement": {"margin": 0.1, "all methods": {"on_each_member's_sign": {"agree": 2, "disagree": 0}, "on_each_pair's_order": {"agree": 1, "disagree": 0}}, "HSE06 against r²SCAN": {"on_each_member's_sign": {"agree": 2, "disagree": 0}, "on_each_pair's_order": {"agree": 1, "disagree": 0}, "mean_difference": 0.025, "mean_absolute_difference_as_percent_of_the_mean_size": 1.4, "mean_absolute_difference_in_changes_between_members_as_percent_of_their_mean_size": 0.4}, "PBEsol against r²SCAN": {"on_each_member's_sign": {"agree": 2, "disagree": 0}, "on_each_pair's_order": {"agree": 1, "disagree": 0}, "mean_difference": -0.005, "mean_absolute_difference_as_percent_of_the_mean_size": 3.6, "mean_absolute_difference_in_changes_between_members_as_percent_of_their_mean_size": 4.8}}}, {"quantity": "shift from the substrate's own line, of a surface atom that the species has changed, in eV", "methods_and_checks": ["Plane-wave PAW DFT in VASP 6.6.1, as the difference of total energies with and without a core hole, corrected on a surface for the hole's periodic images. Each functional takes the same structure, which r²SCAN+rVV10 in our DFT code relaxed, mostly from a learned potential's proposal. Each element's binding energies are tied to one measured line, so the functionals' agreement on their size shows little, and it's their changes between members that test them. The runs have a frozen core, and on our test molecules r²SCAN's 2p shifts of Al, Si, P and S were on average 6 to 7% larger than all-electron PySCF's, by up to 0.6 eV, and some metals' were off by as large a share or more. A small shift whose initial- and final-state parts nearly cancel can be off by a larger one. A member with unlike atoms of an element gives the sort that its note names. Unless the quantity names an element, that atom can be of another element from one member to the next, as the one that binds comes first. Outside metals each face has its own zero, its vacuum level, so a change of binding energy between faces includes that of their potentials, and spectra wouldn't show it as it stands. Members can differ in their site and coverage, and their own records have the known errors."], "members": [{"member": "bare β-Ga₂O₃(010)", "note": "2p3/2 of surface Ga bonded to 3 O, and to Cl of the species; its sort is unchecked against measurements", "r²SCAN": 0.14, "HSE06": 0.12, "PBEsol": 0.16}, {"member": "bare monoclinic ZrO₂(-111)", "note": "3d5/2 of surface Zr bonded to 6 O, and to Cl of the species; its sort is unchecked against measurements", "r²SCAN": 0.01, "HSE06": 0.02, "PBEsol": -0.01}], "agreement": {"margin": 0.1, "all methods": {"on_each_member's_sign": {"agree": 1, "disagree": 0, "too_close_to_tell": 1}, "on_each_pair's_order": {"agree": 0, "disagree": 0, "too_close_to_tell": 1}}, "HSE06 against r²SCAN": {"on_each_member's_sign": {"agree": 1, "disagree": 0, "too_close_to_tell": 1}, "on_each_pair's_order": {"agree": 0, "disagree": 0, "too_close_to_tell": 1}, "mean_difference": -0.005, "mean_absolute_difference_as_percent_of_the_mean_size": null, "mean_absolute_difference_in_changes_between_members_as_percent_of_their_mean_size": 23.1}, "PBEsol against r²SCAN": {"on_each_member's_sign": {"agree": 1, "disagree": 0, "too_close_to_tell": 1}, "on_each_pair's_order": {"agree": 1, "disagree": 0}, "mean_difference": 0.0, "mean_absolute_difference_as_percent_of_the_mean_size": null, "mean_absolute_difference_in_changes_between_members_as_percent_of_their_mean_size": 30.8}}}]}